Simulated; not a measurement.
{"formula": "Ba2Mn2OSe2F2", "space_group": "I4/mmm", "property": "altermagnetism and spin splitting", "method": {"name": "r²SCAN", "program": "dft", "known_error": "Its classing of a given order agreed with a second analysis for all 137 antiferromagnets in our tests, so it is as sure as the calculated order and structure."}, "notes": ["In the calculated order, spins are opposed in all of the Mn–Mn pairs at 3.00 Å and in none at 4.24 Å. The real crystal's pattern can be another.", "The remaining notes are on the crystal's structure and ground state.", "r²SCAN can choose the wrong magnetic order, or give one to a crystal that really has none."], "caution": "Some of these results are doubtful; see the notes after them.", "values": {"is_altermagnet": false, "largest_spin_moment_within_a_sphere_μB": 4.02, "best_other_order_less_best_altermagnet_meV_per_magnetic_atom": -0.3}, "structure": {"cell": {"a": 4.239, "c": 19.89}, "sites": [["Ba", "4e", 0, 0, 0.1715], ["Mn", "4c", 0, 0.5, 0], ["O", "2a", 0, 0, 0], ["Se", "4e", 0, 0, 0.4073], ["F", "4d", 0, 0.5, 0.25]], "relaxed_in": "r²SCAN", "starting_structure": "a calculated one from the Materials Project"}, "ground_state": {"method": "r²SCAN", "program": "dft", "energy_above_hull_meV_per_atom": 0, "magnetic_order": "antiferromagnetic"}, "notes_on_the_results": {"notes": ["It isn't an altermagnet, since a translation takes one spin's atoms to the other's, which makes the two spins' bands the same at every k-point. Of the orders that were searched, the best altermagnet lies within 0.5 meV per Mn of it, which is too close to rank. That compares the best order of each sort on the structure and k-points of the search's rougher runs, and so leaves out what each gains by relaxing.", "The remaining notes are on the crystal's structure and ground state.", "Without a U, the gap in r²SCAN of a compound with moments on an open d shell can be several times too narrow."]}}